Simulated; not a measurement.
{"formula": "Ba2AlTe4", "space_group": "P2_1/m", "property": "band gap", "method": {"name": "HSE06, without phonons or spin–orbit coupling, but for the values that name the coupling", "program": "dft", "known_error": "In our tests HSE06 closed several narrow gaps, of up to 0.3 eV, and an optical one of 0.75 eV. A zero can also be false where the real crystal has a lower symmetry."}, "notes": ["The calculation keeps the crystal's symmetry, so it could miss a gap that needs orbitals or charges to order, or atoms to pair."], "values": {"band_gap_eV": 0.0, "band_gap_with_spin_orbit_eV": 0.0}, "structure": {"cell": {"a": 8.034, "b": 6.759, "c": 9.853, "beta": 107.74}, "sites": [["Ba", "2e", 0.219, 0.25, 0.4274], ["Ba", "2e", 0.2627, 0.25, 0.9439], ["Al", "2e", 0.7522, 0.25, 0.8092], ["Te", "2e", 0.8994, 0.25, 0.0804], ["Te", "2e", 0.9233, 0.25, 0.6253], ["Te", "4f", 0.4914, 0.5085, 0.7346]], "relaxed_in": "r²SCAN+rVV10", "starting_structure": "a calculated one from the Alexandria database"}, "ground_state": {"method": "r²SCAN+rVV10", "program": "dft", "energy_above_hull_meV_per_atom": 17, "band_gap_eV": 0.0, "band_gap_with_spin_orbit_eV": 0.0, "magnetic_order": "none"}, "notes_on_the_results": {"notes": ["When HSE06 is made self-consistent with spin–orbit coupling, there is still no gap."]}, "run_times": {"this_property": ["HSE06 single point with band energies (14 atoms, 36 k-points, bands at 8 k-points): 5.2 min on 32 vCPUs (AMD EPYC).", "r²SCAN+SOC single point with band energies (14 atoms, 60 k-points, with a search for the band edges over many further k-points): 37 s on 16 vCPUs (AMD EPYC).", "HSE06+SOC single point with band energies (14 atoms, 36 k-points, bands at 2 k-points): 2.8 h on 16 vCPUs (AMD EPYC).", "r²SCAN single point (14 atoms, 24 k-points): 13 s on 4 vCPUs (AMD EPYC).", "r²SCAN single point (14 atoms, 180 k-points): 20 s on 16 vCPUs (AMD EPYC).", "r²SCAN single point with band energies (14 atoms, 100 k-points, bands at 162 k-points): 25 s on 16 vCPUs (AMD EPYC).", "Together these used 48 vCPU-hours."]}}